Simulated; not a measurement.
{"formula": "CoPd", "space_group": "R-3m", "property": "magnetic ground state among collinear orders", "method": {"name": "r²SCAN", "program": "dft", "known_error": "On metals of V to Ni other than oxides and halides in our tests, it told rightly whether a magnet has a net moment or is an antiferromagnet in 82 of 96, made strong magnets' net moments 14% too large on average, and gave moments to 13 of 22 that have no magnetic order. Its competing phases and elements may have used any of our builds. Put on one zero, their energies agreed within 0.13 meV per atom in nine of ten, but about one magnetic run in fifty ended in another state."}, "notes": ["The moments are spins alone, and a site's is that within a sphere whose radius is about 0.4 of its atom's shortest bond.", "Moments that are too large can reverse the polarisation's sign, as they do in iron.", "r²SCAN puts the magnetic metals Cr, Fe and Co too low in energy beside many of their compounds, so one that has been made can seem unstable, most of all where that element is among its competing phases.", "In our tests r²SCAN made most magnetic metals' net moments too large, a few by over half. A weak moment can be several times too large, and even a large one may not be real."], "caution": "Some of these results are doubtful; see the notes after them.", "values": {"magnetic_order": "ferromagnetic", "kind_of_order_is_decided_in_this_method": true, "net_moment_μB_per_formula_unit": 2.24, "magnetisation_T": 1.0, "site_moments_μB": {"Co": 2.15, "Pd": 0.26}, "spin_polarisation_at_fermi_level_percent": -76, "list_of_orders": [{"order": "parallel spins", "energy_meV_per_magnetic_atom": 0}, {"order": "spins opposed in none of the Co–Co pairs at 2.66 Å, half at 4.55 Å and none at 4.60 Å", "energy_meV_per_magnetic_atom": 61}, {"order": "spins opposed in none of the Co–Co pairs at 2.66 Å, all at 4.55 Å and none at 4.60 Å", "energy_meV_per_magnetic_atom": 101}, {"order": "spins opposed in 1/3 of the Co–Co pairs at 2.66 Å, 1/6 at 4.55 Å and 2/3 at 4.60 Å", "energy_meV_per_magnetic_atom": 130}]}, "measured": ["Measured on Co0.5Pd0.5 (alloy, Fm-3m): ordered moment 1.97 μB (for Co, magnetic diffuse neutron scattering).", "Measured on CoPd (alloy, Fm-3m): ordered moment 0.35 μB (for Pd, neutron diffuse scattering).", "Measured on PdCo (phase not stated): ordered moment 2 μB (for Co, neutron diffraction).", "Measured on CoPd (phase not stated): ordered moment 0.35 μB (for Pd, neutron diffraction).", "Measured on CoPd (alloy, Fm-3m): ordered moment 2 μB (for Co, neutron diffuse scattering).", "Measured on PdCo (Fm-3m): saturation moment per atom 1.16 μB (extrapolated to 0 K and infinite field, magnetic induction).", "Measured on CoPd (alloy, Fm-3m): saturation moment per atom 1.165 μB (magnetic induction)."], "structure": {"cell": {"a": 2.658, "c": 12.847}, "sites": [["Co", "3a", 0, 0, 0], ["Pd", "3b", 0, 0, 0.5]], "relaxed_in": "r²SCAN", "starting_structure": "a calculated one from the Materials Project"}, "ground_state": {"method": "r²SCAN", "program": "dft", "energy_above_hull_meV_per_atom": 128}, "notes_on_the_results": {"notes": ["By their coarse meshes of k-points, the list's energies can be several meV off.", "The polarisation is averaged over about 0.1 eV, and is negative since it favours the minority spin.", "Another structure of this formula, one built by analogy with a form of CoPt, in space group P4/mmm, lies 50 meV per atom below the crystal.", "This is the lowest state found from nine collinear starts. The list's distances and energies, per Co, are from rougher runs with fewer k-points, on the structure relaxed from parallel spins. With the two compared states relaxed and with the full k-points, the best other state of short period (spins opposed in none of the pairs at 2.66 Å, all at 4.55 Å and none at 4.60 Å) lies 97 meV per Co higher. An order that turns over less often, as with two layers up and two down, or unevenly, as with one spin in four, lies closer to parallel spins, at +61 meV per Co in the rougher runs, but isn't counted as the best other state. At least one more order whose period is longer than the shortest in its direction lies closer too, and isn't counted either. The list leaves out further states, from +154 up."]}}